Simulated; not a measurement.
{"film": "amorphous In–Ga–Zn oxide (In:Ga:Zn = 1:3:6)", "defect": "an added O₂ molecule", "method": "Plane-wave PAW DFT in our DFT code, at the one k-point (¼, ¼, ¼) and at the film's own fixed lattice. r²SCAN found the structures, with the middle of a smooth cutoff at 330 eV in the searches and then at 540 eV. HSE06, DD-PBE0 and HISS are single points at those structures, at 510 eV. DD-PBE0 has 1/ε∞ = 0.288 of exact exchange, by the film's calculated ε∞, and HISS is a double range-separated hybrid. An even number of electrons was relaxed without spin, and then tested for a lower magnetic state in r²SCAN, but not in the hybrids. \"HSE06, relaxed\" is no single point, but has each structure converged again in HSE06. At each charge DFT relaxed starting structures about the site. Where a first round of those gave a form of the wanted sort, with an even number of electrons, a learned potential proposed more. The lowest form of that sort was taken, which needn't be the lowest in the cell. Where hops were searched, it then settled, step by step, into any lower minimum that it reaches with its charge kept, either over less than 0.2 eV or, if that minimum is no hop away, by a way no higher than its lowest hop. The film wasn't annealed about it. The two added O stay bonded: as a molecule at 0, a superoxide at −1 and a peroxide at −2. Unlike other even forms, the molecule was relaxed with spin, as a triplet, and has to keep at least 1.4 of its spin of 2 on its own atoms. Two separate added O may lie lower, and so may the charge −4, as two oxide ions. The first starts lay within about 3.5 Å of the chosen O, and were followed wherever they relaxed to. No dispersion correction was added, which would lower a molecule's energy in the film. Its turning and rattling are treated as harmonic vibrations, which is crude in a wide void. A formation energy has the Fermi level at the same method's conduction edge, counts O from ½O₂ at rest, and has Kumagai and Oba's correction for a charge's images. A level (q/q′) is the Fermi level at which those charges' lowest forms tie. Unless they say otherwise, levels are counted from the same method's conduction edge in the perfect cell, with its atoms at rest, so a positive one is in the band. The valence edge is that cell's highest filled level, and a level under it means that the holes would rather be in the band. Two charges' forms may lie at different places, and what is calculated from both then includes the energy of that move. A site that has no such form, as one that traps nothing, has no value. Two sites that lead to one form count once. Each quantity is over the sites that have it in all the methods shown, if there are at least four, and a method that lacks over a fifth of its sites isn't shown. Any groups are by the metals about the defect's anion, or for a level or a filling about the O that was taken out.", "film's_making": "The film is modelled by 8 cubic, periodic and stoichiometric cells of 154 atoms, with no surface and no hydrogen of their own. A learned potential cooled each from a melt, at 10 K/ps from 1,900 to 700 K, at no pressure. r²SCAN relaxed the cells to zero pressure, though a cube keeps a shear stress of about 1 GPa, and aged them: it put a vacancy (neutral, and +2) or a proton at each O, or a hydride beside each metal atom, relaxed, undid that and relaxed again, and kept any form that was over 0.04 eV lower with no O–O or metal–metal bond. A wider search can still find lower ones. A sputtered or ALD film isn't made so, and its structure may differ.", "known_errors": {"levels": "At 30 sites of ten such defects in three compositions, r²SCAN's search was repeated with up to twice the starts and other random shakes. Of their 55 forms, 51 kept their energy within 0.05 eV. The other four differed by 0.3 to 0.5 eV (20 to 35% of r²SCAN's mean gap), two each way, so a search can miss a lower form. In cells four times as large, relaxed again in r²SCAN at the lower cutoff and with no new search, 55 formation energies moved by 0.13 eV, and 39 levels by 0.12 (root mean squares; both about 9% of that gap). Those of charged added O, of two holes and of two trapped electrons moved by up to 0.5. At the same structures, 16 r²SCAN levels differed in VASP by 0.04 eV, and 47 formation energies by 0.08 (root mean squares; 3 and 6% of that gap). From each method's conduction edge, 27 two-electron levels of added O, and of N, F or Cl in an O's place, lay on average 0.60 eV higher in r²SCAN than in the RPA with G₀W₀'s edge, and 0.42 higher in HSE06 (20 and 14% of G₀W₀'s gap). DD-PBE0's and HISS's differed from the RPA's by 2 and 4% of it (root mean squares)."}, "lab_check": {"levels": "No energy or level of this defect in an amorphous film was compared with a measurement, so those and their trends with composition are unchecked. We found no sound measured energy of a peroxide of In, Ga or Zn. In crystals, the enthalpies of making Li₂O₂, SrO₂ and BaO₂ from their metals' oxides and O₂ were compared with measured ones, at 298 K and with r²SCAN's harmonic modes. HSE06's were too high by 0.29 eV for each added O (a root mean square; 49% of their size), which misses our bar of 0.2 eV, DD-PBE0's by 49%, HISS's by 41% and r²SCAN's by 27%. HSE06's changes between metals were off by 17% of the measured changes, within our bar of 50%. HSE06's gap of amorphous InGaZnO₄ is 21% under measured ones, and DD-PBE0's and HISS's are 8 to 9% over."}, "density_g/cm³": 5.44, "sites": "8 in 8 cells, each an O that was chosen beside its cell's widest void", "of_which_had_their_hops_searched,_and_so_could_settle_lower": 8, "mean_gap_eV": {"r²SCAN": 1.45, "HSE06": 2.63, "DD-PBE0": 3.7, "HISS": 3.53, "HSE06, relaxed": 2.67}, "sites_with_a_form_from_r²SCAN's_search,_by_charge": {"0": 8, "−1": 8, "−2": 8}, "sites_with_both_even_charges,_by_the_stablest_at_the_conduction_edge": {"r²SCAN": {"−2": 8}, "HSE06": {"−2": 8}, "DD-PBE0": {"−2": 8}, "HISS": {"−2": 8}, "HSE06, relaxed": {"−2": 8}}, "the level (0/−2) from the conduction edge, in eV": {"sites": 8, "mean": {"r²SCAN": -0.5, "HSE06": -0.73, "DD-PBE0": -1.18, "HISS": -1.16, "HSE06, relaxed": -0.75}, "standard_deviation": {"r²SCAN": 0.27, "HSE06": 0.3, "DD-PBE0": 0.3, "HISS": 0.33, "HSE06, relaxed": 0.29}, "least": {"r²SCAN": -1.05, "HSE06": -1.36, "DD-PBE0": -1.82, "HISS": -1.82, "HSE06, relaxed": -1.37}, "most": {"r²SCAN": -0.31, "HSE06": -0.49, "DD-PBE0": -0.94, "HISS": -0.84, "HSE06, relaxed": -0.51}}, "the level (0/−1) from the conduction edge, in eV": {"sites": 8, "mean": {"r²SCAN": -0.5, "HSE06": -0.76, "DD-PBE0": -1.21, "HISS": -1.17, "HSE06, relaxed": -0.78}, "standard_deviation": {"r²SCAN": 0.27, "HSE06": 0.32, "DD-PBE0": 0.33, "HISS": 0.38, "HSE06, relaxed": 0.32}, "least": {"r²SCAN": -0.86, "HSE06": -1.17, "DD-PBE0": -1.65, "HISS": -1.71, "HSE06, relaxed": -1.19}, "most": {"r²SCAN": -0.16, "HSE06": -0.3, "DD-PBE0": -0.75, "HISS": -0.68, "HSE06, relaxed": -0.34}}, "the level (−1/−2) from the conduction edge, in eV": {"sites": 8, "mean": {"r²SCAN": -0.49, "HSE06": -0.71, "DD-PBE0": -1.16, "HISS": -1.14, "HSE06, relaxed": -0.72}, "standard_deviation": {"r²SCAN": 0.37, "HSE06": 0.39, "DD-PBE0": 0.39, "HISS": 0.41, "HSE06, relaxed": 0.38}, "least": {"r²SCAN": -1.31, "HSE06": -1.61, "DD-PBE0": -2.08, "HISS": -2.12, "HSE06, relaxed": -1.61}, "most": {"r²SCAN": -0.04, "HSE06": -0.3, "DD-PBE0": -0.81, "HISS": -0.76, "HSE06, relaxed": -0.33}}, "the correlation energy U, which is the second electron's level less the first's, in eV": {"sites": 8, "mean": {"r²SCAN": 0.01, "HSE06": 0.05, "DD-PBE0": 0.05, "HISS": 0.04, "HSE06, relaxed": 0.05}, "standard_deviation": {"r²SCAN": 0.37, "HSE06": 0.4, "DD-PBE0": 0.4, "HISS": 0.42, "HSE06, relaxed": 0.39}, "least": {"r²SCAN": -0.51, "HSE06": -0.5, "DD-PBE0": -0.52, "HISS": -0.6, "HSE06, relaxed": -0.49}, "most": {"r²SCAN": 0.6, "HSE06": 0.66, "DD-PBE0": 0.6, "HISS": 0.59, "HSE06, relaxed": 0.63}}, "the formation energy at charge 0, in eV": {"sites": 8, "mean": {"r²SCAN": 0.4, "HSE06": 0.84, "DD-PBE0": 0.81, "HISS": 0.75, "HSE06, relaxed": 0.82}, "standard_deviation": {"r²SCAN": 0.33, "HSE06": 0.42, "DD-PBE0": 0.42, "HISS": 0.42, "HSE06, relaxed": 0.41}, "least": {"r²SCAN": -0.14, "HSE06": 0.14, "DD-PBE0": 0.12, "HISS": 0.08, "HSE06, relaxed": 0.14}, "most": {"r²SCAN": 0.76, "HSE06": 1.33, "DD-PBE0": 1.33, "HISS": 1.35, "HSE06, relaxed": 1.3}}, "the formation energy at charge −1, in eV": {"sites": 8, "mean": {"r²SCAN": -0.11, "HSE06": 0.08, "DD-PBE0": -0.39, "HISS": -0.42, "HSE06, relaxed": 0.04}, "standard_deviation": {"r²SCAN": 0.22, "HSE06": 0.27, "DD-PBE0": 0.28, "HISS": 0.32, "HSE06, relaxed": 0.26}, "least": {"r²SCAN": -0.49, "HSE06": -0.44, "DD-PBE0": -0.93, "HISS": -1.02, "HSE06, relaxed": -0.46}, "most": {"r²SCAN": 0.3, "HSE06": 0.5, "DD-PBE0": 0.03, "HISS": -0.02, "HSE06, relaxed": 0.47}}, "the formation energy at charge −2, in eV": {"sites": 8, "mean": {"r²SCAN": -0.6, "HSE06": -0.63, "DD-PBE0": -1.55, "HISS": -1.56, "HSE06, relaxed": -0.68}, "standard_deviation": {"r²SCAN": 0.43, "HSE06": 0.45, "DD-PBE0": 0.45, "HISS": 0.47, "HSE06, relaxed": 0.44}, "least": {"r²SCAN": -1.35, "HSE06": -1.38, "DD-PBE0": -2.3, "HISS": -2.29, "HSE06, relaxed": -1.43}, "most": {"r²SCAN": 0.04, "HSE06": 0.06, "DD-PBE0": -0.84, "HISS": -0.78, "HSE06, relaxed": 0.0}}}